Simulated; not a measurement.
{"formula": "NbRu2Zn", "space_group": "Fm-3m", "property": "relaxed structure and formation energy", "method": {"name": "r²SCAN", "program": "dft", "known_error": "On alloys and other crystals with few anions or none in our tests, it missed measured formation enthalpies by 0.05 eV per atom and volumes by 1.5% on average. Its competing phases and elements may have used any of our builds. Put on one zero, their energies agreed within 0.13 meV per atom in nine of ten, but about one magnetic run in fifty ended in another state."}, "notes": ["A learned potential took the relaxation's first steps, and DFT finished it. No distortion of lower symmetry was looked for, except any that an order of spins or orbitals brings, so the crystal may be unstable against one.", "The hull is built from a list of measured and predicted phases of these elements, in the same method. Most of those were relaxed by a learned potential and then loosely by DFT, which in a few left the potential's cell as it was.", "In our tests the cohesive energies of 22 transition metals missed by 0.4 eV per atom on average, and a compound carries its elements' errors in proportion.", "The states at the Fermi level are averaged over about 0.1 eV.", "The formation energy is relative to bcc Nb, hcp Ru and hcp Zn.", "The relaxed crystal is itself among the listed phases, one from the Materials Project."], "caution": "Some of these results are doubtful; see the notes after them.", "values": {"formation_energy_eV_per_atom": -0.327, "energy_above_hull_meV_per_atom": 0, "cohesive_energy_eV_per_atom": 5.45, "band_gap_eV": 0.0, "states_at_fermi_level_per_eV_per_atom": 0.82, "unenhanced_sommerfeld_coefficient_mJ_per_K2_per_mol_of_atoms": 1.94, "density_g_per_cm3": 10.32, "volume_Å3_per_atom": 14.5, "magnetic_order": "none", "dimensions_of_bonding": 3, "is_polar": false, "nearest_neighbours_Å": {"Nb–Ru": 2.66, "Ru–Zn": 2.66}, "neighbours": {"Nb": "8 Ru at 2.66 Å and 6 Zn at 3.07 Å", "Ru": "4 Zn at 2.66 Å, 4 Nb at 2.66 Å and 6 Ru at 3.07 Å", "Zn": "8 Ru at 2.66 Å and 6 Nb at 3.07 Å"}, "lowest_mixture_of_other_formulas": [{"formula": "Nb2Ru3Zn", "space_group": "Cmmm", "share_of_atoms": 0.75, "formation_energy_eV_per_atom": -0.348, "structure_is_from": "Alexandria"}, {"formula": "RuZn3", "space_group": "I4/mmm", "share_of_atoms": 0.167, "formation_energy_eV_per_atom": -0.175, "structure_is_from": "the Materials Project"}, {"formula": "Ru", "share_of_atoms": 0.083}], "energy_above_that_mixture_meV_per_atom": -37}, "structure": {"cell": {"a": 6.145}, "sites": [["Nb", "4a", 0, 0, 0], ["Ru", "8c", 0.25, 0.25, 0.25], ["Zn", "4b", 0.5, 0.5, 0.5]], "relaxed_in": "r²SCAN", "before_relaxation": {"source": "a calculated one from the Open Quantum Materials Database", "space_group": "Fm-3m", "cell": {"a": 6.197}, "sites": [["Nb", "4a", 0, 0, 0], ["Ru", "8c", 0.25, 0.25, 0.25], ["Zn", "4b", 0.5, 0.5, 0.5]]}}, "notes_on_the_results": {"notes": ["Learned potentials relaxed some other structures of this formula and put them higher, and DFT didn't calculate them, so one may still be lower. The nearest is in space group P4/mmm, and is estimated to lie about 20 meV per atom higher.", "No lower state came from starting with parallel or opposed spins."]}, "run_times": {"relaxation_and_ground_state": ["The learned potential PET-MAD, first guess at the structure, which DFT may not use (4 atoms): 12 s on 4 vCPUs (AMD EPYC).", "r²SCAN single point, 15 runs: from 4 s (4 atoms, 8×8×8 k-mesh, light settings) to 12 s (8 atoms, 256 k-points, spin-polarised, light settings) on 4 vCPUs (AMD EPYC), summing to 1.9 min.", "r²SCAN relaxation, 2 runs (4 atoms, 4 steps): 8 s (9×9×9 k-mesh) and 12 s (15×15×15 k-mesh) on 4 vCPUs (AMD EPYC).", "r²SCAN single point with band energies (4 atoms, 9×9×9 k-mesh, bands at 132 k-points): 7 s on 4 vCPUs (AMD EPYC).", "Together these used 10 vCPU-minutes."]}}